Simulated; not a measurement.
{"formula": "CdAl4Sb4S", "space_group": "R3m", "property": "Seebeck coefficient against doping and temperature", "of": {"carriers": "electrons"}, "method": {"name": "Boltzmann equation at a constant relaxation time, on r²SCAN's bands with spin–orbit coupling and without rVV10", "program": "The DFT code and BoltzTraP2 26.3.1", "known_error": "In our tests on 18 doped crystals with gaps under 1 eV in r²SCAN, it missed 76 measured coefficients by 24 μV/K in the median, and nine in ten by under 100. Our checks add no k-points between the lines that a note describes, so a value can occasionally be off by several times what they show, above all where many bands cross near an edge, as in a supercell."}, "notes": ["Each mass is that of one parabolic band with as many electrons and the same conductivity or Seebeck coefficient. Those are of the electrons alone, and count the undoped crystal's own among them.", "The values without an axis are for grains of all orientations side by side.", "While one sign of carrier conducts, the coefficient depends on how the relaxation time changes with energy, and not on its length. The second set of values has scattering in proportion to the density of states, which in doped crystals missed measurements by more, nearly always falling short, and sometimes had the wrong sign.", "Doping only moves the Fermi level in the static crystal's bands, which is crude at 10²¹ per cm³. Phonon drag and polarons are left out, and whether the crystal can be so doped or so heated isn't calculated.", "The remaining notes are on the crystal's structure and ground state.", "Without spin–orbit coupling, a narrow gap in r²SCAN+rVV10 of a compound of Sb, Te, Hg or Tl can be too wide as well as too narrow.", "With spin–orbit coupling a gap in r²SCAN+rVV10 is usually too narrow, so it needn't be nearer the real one than the gap without."], "caution": "Some of these results are doubtful; see the notes after them.", "values": {"net_doping_per_cm3": [1e+18, 1e+19, 1e+20, 1e+21], "seebeck_coefficient_microvolt_per_K": {"300 K": [-284, -116, -33, null], "600 K": [-380, -195, -69, null], "900 K": [-434, -256, -116, null]}, "seebeck_coefficient_with_scattering_by_density_of_states_microvolt_per_K": {"300 K": [-231, -70, 2, null], "600 K": [-316, -132, -12, null], "900 K": [-366, -179, -32, null]}, "seebeck_coefficient_by_axis_microvolt_per_K": {"a": {"300 K": [-287, -120, -44, null], "600 K": [-390, -206, -86, null], "900 K": [-445, -275, -138, null]}, "c": {"300 K": [-280, -111, -9, null], "600 K": [-367, -179, -28, null], "900 K": [-415, -223, -56, null]}}, "conductivity_over_relaxation_time_1e18_per_ohm_m_s": {"300 K": [0.13, 1.2, 7.4, null], "600 K": [0.11, 1.1, 7.0, null], "900 K": [0.097, 0.9, 6.6, null]}, "conductivity_over_relaxation_time_by_axis_1e18_per_ohm_m_s": {"a": {"300 K": [0.11, 1.0, 7.6, null], "600 K": [0.098, 0.93, 7.4, null], "900 K": [0.09, 0.85, 7.2, null]}, "c": {"300 K": [0.18, 1.6, 7.1, null], "600 K": [0.14, 1.3, 6.3, null], "900 K": [0.11, 1.0, 5.4, null]}}, "undoped_seebeck_coefficient_microvolt_per_K": {"600 K": -196, "900 K": -156}, "undoped_seebeck_coefficient_with_scattering_by_density_of_states_microvolt_per_K": {"600 K": -497, "900 K": -347}, "undoped_seebeck_coefficient_by_axis_microvolt_per_K": {"a": {"600 K": 34, "900 K": -16}, "c": {"600 K": -811, "900 K": -562}}, "undoped_conductivity_over_relaxation_time_1e18_per_ohm_m_s": {"600 K": 0.00076, "900 K": 0.019}, "undoped_conductivity_over_relaxation_time_by_axis_1e18_per_ohm_m_s": {"a": {"600 K": 0.00083, "900 K": 0.021}, "c": {"600 K": 0.00062, "900 K": 0.014}}, "undoped_carriers_of_each_sign_per_cm3": {"600 K": 4200000000000000.0, "900 K": 1.3e+17}, "fermi_level_above_the_conduction_band_bottom_eV": {"300 K": [-0.02, 0.07, 0.29, null], "600 K": [-0.1, 0.04, 0.27, null], "900 K": [-0.21, -0.02, 0.24, null]}, "conductivity_mass_in_electron_masses": {"300 K": [0.21, 0.23, 0.38, null], "600 K": [0.25, 0.27, 0.4, null], "900 K": [0.3, 0.31, 0.43, null]}, "seebeck_mass_in_electron_masses": {"300 K": [0.19, 0.2, 0.24, null], "600 K": [0.21, 0.21, 0.25, null], "900 K": [0.23, 0.24, 0.31, null]}, "highest_power_factor_over_relaxation_time_1e10_W_per_m_K2_s": {"300 K": 1.7, "600 K": 9.2, "900 K": 25}, "doping_at_that_power_factor_per_cm3": {"300 K": 7e+18, "600 K": 4e+20, "900 K": 4e+20}, "seebeck_coefficient_at_that_power_factor_microvolt_per_K": {"300 K": -135, "600 K": -74, "900 K": -112}, "with_a_coefficient_of_at_least_100_microvolt_per_K": {"highest_power_factor_over_relaxation_time_1e10_W_per_m_K2_s": {"600 K": 4.3}, "doping_at_that_power_factor_per_cm3": {"600 K": 2e+19}, "seebeck_coefficient_at_that_power_factor_microvolt_per_K": {"600 K": -143}}, "gap_of_these_bands_eV": 0.83}, "structure": {"cell": {"a": 4.325, "c": 52.529}, "sites": [["Cd", "3a", 0, 0, 0], ["Al", "3a", 0, 0, 0.1961], ["Al", "3a", 0, 0, 0.3936], ["Al", "3a", 0, 0, 0.5973], ["Al", "3a", 0, 0, 0.7948], ["Sb", "3a", 0, 0, 0.1452], ["Sb", "3a", 0, 0, 0.5465], ["Sb", "3a", 0, 0, 0.744], ["Sb", "3a", 0, 0, 0.9475], ["S", "3a", 0, 0, 0.3504]], "relaxed_in": "r²SCAN+rVV10", "starting_structure": "a calculated one, made by putting other elements into a structure from the Materials Project or the Crystallography Open Database and relaxing it with the learned potential PET-OMat"}, "ground_state": {"method": "r²SCAN+rVV10", "program": "dft", "energy_above_hull_meV_per_atom": 16, "magnetic_order": "none"}, "notes_on_the_results": {"notes": ["The undoped crystal's own electrons and holes change the coefficient by 10 μV/K or more up to 10¹⁸ per cm³ at 900 K, and the second set's often at heavier doping and lower temperature too. Those values hang on the gap, and on giving electrons and holes the same relaxation time. r²SCAN usually makes a gap too narrow. HSE06 gives these bands a gap of 1.14 eV.", "The bands have a gap of 0.83 eV, against a gap of 1.03 eV without spin–orbit coupling.", "The sums count the calculated bands' states within 1.2 eV of the band edges, with BoltzTraP2's limit on the Fermi function's argument (fd._FD_XMAX) set to 60. For the second set, our script finds the mean squared velocity at each energy in bins of 0.005 meV, on up to eight randomly shifted k-meshes.", "BoltzTraP2 interpolated the bands from 424 k-points that symmetry leaves distinct, and misses further points near the edges by about 1 meV. The crystal's lattice planes lie up to 17.5 Å apart, so each k-point near a band edge was put on a line of 16 across the zone, at right angles to those planes. As a check, the sums were repeated with lines of half as many, and with a Fourier series that is smoother from one line to the next, each time with other random shifts. That changes the given tables of Seebeck coefficients and conductivities by 1% or less, with a coefficient's size taken as at least 86 μV/K and at most 500.", "The undoped values hang on the gap, and the coefficient above all on the assumption that electrons and holes have the same relaxation time. At 600 K they hold only for a perfect crystal, since a real one's defects can outnumber so few carriers. At 300 K so few carriers cross the gap that they aren't given.", "A null Seebeck coefficient at one doping is where the Fermi level would lie over 0.5 eV beyond the gap, which wasn't calculated.", "The highest power factor is sought among the dopings of 10¹⁷ to 10²¹ per cm³ that give the coefficient the carriers' own sign, and leave the Fermi level within 0.5 eV of the gap. At 600 and 900 K it is still rising at one of those limits. At 600 K its coefficient is under 100 μV/K in size, so the carriers' own conduction of heat would leave a poor thermoelectric."]}, "run_times": {"this_property": ["r²SCAN single point, 2 runs (10 atoms): 10 s (49 k-points) and 15 s (169 k-points) on 4 vCPUs (AMD EPYC).", "r²SCAN single point with band energies, 2 runs (10 atoms, 49 k-points): 8 s (bands at 3 k-points) and 13 s (bands at 28 k-points) on 4 vCPUs (AMD EPYC).", "r²SCAN+SOC single point with band energies, 5 runs (10 atoms, 49 k-points): from 16 s (bands at 27 k-points) to 2.4 min (bands at 182 k-points) on 16 vCPUs, summing to 4.6 min.", "BoltzTraP2, band interpolation and Boltzmann transport, 3 runs (10 atoms, 22 bands): from 19 s (220 irreducible k-points) to 52 s (424 irreducible k-points) on 4 vCPUs (Intel Xeon), summing to 2.0 min.", "Together these used 84 vCPU-minutes."]}}